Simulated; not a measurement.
{"formula": "CaTi4Se8", "space_group": "R-3m", "property": "relaxed structure and formation energy", "method": {"name": "r²SCAN", "program": "dft", "known_error": "On compounds other than oxides and halides in our tests, it missed measured formation enthalpies by 0.06 eV per atom and volumes by 1.6% on average. Its competing phases and elements may have used any of our builds. Put on one zero, their energies agreed within 0.13 meV per atom in nine of ten, but about one magnetic run in fifty ended in another state."}, "notes": ["A learned potential took the relaxation's first steps, and DFT finished it. No distortion of lower symmetry was looked for, except any that an order of spins or orbitals brings, so the crystal may be unstable against one.", "The hull is built from a list of measured and predicted phases of these elements, in the same method. Most of those were relaxed by a learned potential and then loosely by DFT, which in a few left the potential's cell as it was.", "In our tests the cohesive energies of 22 transition metals missed by 0.4 eV per atom on average, and a compound carries its elements' errors in proportion.", "The states at the Fermi level are averaged over about 0.1 eV.", "A label such as Ti1 counts that element's sites, in the structure's order.", "The formation energy is relative to fcc Ca, ω-Ti (lower in r²SCAN than its usual form) and trigonal Se.", "Our list of phases has no other structure of this formula, so none was compared.", "Without a U, r²SCAN can turn an insulating sulfide or selenide with moments into a metal, as r²SCAN did GaV₄S₈ in our tests, though most such metals had no gap in HSE06 either."], "caution": "Some of these results are doubtful; see the notes after them.", "structure": {"cell": {"a": 7.239, "c": 20.913}, "sites": [["Ca", "3a", 0, 0, 0], ["Ti", "3b", 0, 0, 0.5], ["Ti", "9d", 0.5, 0, 0.5], ["Se", "6c", 0, 0, 0.238], ["Se", "18h", 0.1644, 0.8356, 0.5727]], "relaxed_in": "r²SCAN", "before_relaxation": {"source": "a calculated one from the Alexandria database", "space_group": "R-3m", "cell": {"a": 7.181, "c": 21.327}, "sites": [["Ca", "3a", 0, 0, 0], ["Ti", "3b", 0, 0, 0.5], ["Ti", "9d", 0.5, 0, 0.5], ["Se", "6c", 0, 0, 0.2381], ["Se", "18h", 0.1641, 0.8359, 0.5727]]}}, "values": {"formation_energy_eV_per_atom": -1.473, "energy_above_hull_meV_per_atom": 11, "cohesive_energy_eV_per_atom": 4.63, "band_gap_eV": 0.0, "states_at_fermi_level_per_eV_per_atom": 0.52, "unenhanced_sommerfeld_coefficient_mJ_per_K2_per_mol_of_atoms": 1.23, "density_g_per_cm3": 4.53, "volume_Å3_per_atom": 24.33, "magnetic_order": "antiferromagnetic", "kind_of_order_is_decided_in_this_method": false, "net_moment_μB_per_formula_unit": 0.0, "dimensions_of_bonding": 3, "is_polar": false, "nearest_neighbours_Å": {"Ti–Se": 2.56, "Ca–Se": 2.89}, "neighbours": {"Ca": "6 Se at 2.89 Å [CaSe₆ octahedron, angles 79 to 101°]", "Ti1": "6 Se at 2.56 Å [TiSe₆ octahedron]", "Ti2": "6 Se (2 at 2.57 and 4 at 2.60 Å) [TiSe₆ octahedron]", "Se1": "3 Ti at 2.57 Å", "Se2": "3 Ti (1 at 2.56 and 2 at 2.60 Å) and 1 Ca at 2.89 Å"}, "shortest_distances_of_other_pairs_Å": {"Ti–Ti": 3.62}, "lowest_mixture_of_other_formulas": [{"formula": "Ti13Se24", "space_group": "P-1", "share_of_atoms": 0.534, "formation_energy_eV_per_atom": -1.317, "structure_is_by_analogy": true}, {"formula": "Ti5Se8", "space_group": "C2/m", "share_of_atoms": 0.312, "formation_energy_eV_per_atom": -1.353, "structure_is_by_analogy": true}, {"formula": "CaSe", "space_group": "Fm-3m", "share_of_atoms": 0.154, "formation_energy_eV_per_atom": -2.324, "structure_is_from": "the Materials Project"}], "energy_above_that_mixture_meV_per_atom": 11}, "notes_on_the_results": {"notes": ["Through its 6 Se, Ca shares edges with 6 Ti, and corners with 6 Ti. Through its 6 Se, Ti1 shares edges with 6 Ti, and corners with 6 Ca. Through its 6 Se, Ti2 shares edges with 2 Ca and 6 Ti.", "The relaxed crystal is itself among the listed phases, one built by analogy with a form of CaTi₄S₈.", "The magnetic order is undecided, since the lowest states are too close to rank with confidence. DFT often gives a metal weak moments that the real one lacks, so this one's may not be real."]}, "run_times": {"relaxation_and_ground_state": ["The learned potential PET-MAD, first guess at the structure, which DFT may not use (13 atoms): 12 s on 4 vCPUs (AMD EPYC).", "r²SCAN single point, 2 runs (13 atoms): 15 s (196 k-points, light settings) and 17 s (50 k-points, spin-polarised) on 4 vCPUs (AMD EPYC).", "r²SCAN single point, 11 runs (spin-polarised): from 10 s (13 atoms, 196 k-points, light settings) to 50 s (26 atoms, 100 k-points, light settings) on 16 vCPUs, summing to 4.6 min.", "r²SCAN relaxation (13 atoms, 5×5×5 k-mesh, spin-polarised, 5 steps): 16 s on 16 vCPUs (AMD EPYC).", "r²SCAN single point (13 atoms, 196 k-points, spin-polarised, light settings): 4.0 min on 16 vCPUs (AMD EPYC).", "r²SCAN single point with band energies (26 atoms, 200 k-points, bands at 48 k-points, spin-polarised): 74 s on 16 vCPUs (AMD EPYC).", "Together these used 2.7 vCPU-hours."]}}